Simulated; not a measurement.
{"formula": "Fr2LiTlF6", "space_group": "Fm-3m", "property": "refractive index and optical absorption", "method": {"name": "r²SCAN with spin–orbit coupling, by independent particles, with the shift that would give HSE06's gap without the coupling, and without excitons, local fields or phonons", "program": "dft", "known_error": "In our tests it missed 15 measured gaps of compounds of Tl, Pb or Bi by 0.4 eV on average, mostly too low, and eight refractive indices were 4% too high."}, "notes": ["Each transition is smeared by 0.1 eV, which limits how well an onset is placed.", "The remaining notes are on the crystal's structure and ground state.", "Nearly all the compounds of Fr from which the hull is built are copies of like elements' compounds, so a missing competing phase is likelier than usual.", "The gap of a halide in r²SCAN is typically 25 to 35% too narrow, by our tests.", "With spin–orbit coupling a gap in r²SCAN is usually too narrow, so it needn't be nearer the real one than the gap without."], "structure": {"cell": {"a": 8.912}, "sites": [["Fr", "8c", 0.25, 0.25, 0.25], ["Li", "4a", 0, 0, 0], ["Tl", "4b", 0.5, 0.5, 0.5], ["F", "24e", 0.2531, 0, 0]], "relaxed_in": "r²SCAN", "starting_structure": "a guess, made by putting other elements into another crystal's structure, with its cell estimated from like compounds, by learned potentials and a fit to DFT's volumes"}, "values": {"refractive_index_at_long_wavelengths": 1.63, "electronic_permittivity": 2.67, "refractive_index_at_589_nm": 1.65, "abbe_number": 49, "onset_of_direct_absorption_at_1_per_μm_eV": 4.8, "onset_above_band_gap_eV": 0.16, "onset_of_direct_absorption_at_10_per_μm_eV": 5.61, "direct_absorption_at_589_nm_per_μm": 0, "efficiency_of_an_ideal_solar_cell_0.5_μm_thick_by_direct_absorption_percent": 0.0}, "ground_state": {"method": "r²SCAN", "program": "dft", "energy_above_hull_meV_per_atom": 22, "magnetic_order": "none"}, "notes_on_the_results": {"notes": ["Every transition is moved up by 1.22 eV, which without the coupling would make the least direct gap 5.16 eV, as in HSE06. The coupling narrows r²SCAN's least direct gap by 0.53 eV, to 3.42 eV, which the shift makes 4.64 eV. It narrows r²SCAN's band gap by 0.53 eV, and the same change turns the 5.16 eV in HSE06 into 4.64 eV.", "Up to 12 eV, the mean ε₂, smoothed by 0.1 eV, has peaks of 0.70 at 5.9 eV, 0.91 at 6.8 eV, 2.3 at 8.3 eV and 2.4 at 10.8 eV.", "Without the coupling, by the same functional and shift, absorption would reach 1 per μm at 5.26 eV, which is 0.10 eV above its band gap of 5.16 eV; the index at 589 nm would be 1.65; the Abbe number would be 52.7; a film's efficiency would be 0.0%.", "HSE06's own gap with the coupling is 4.50 eV, where this spectrum takes 4.64."]}, "run_times": {"this_property": ["HSE06 single point with band energies (10 atoms, 3×3×3 k-mesh, bands at 3 k-points): 23 s on 16 vCPUs (AMD EPYC).", "r²SCAN+SOC single point with band energies (10 atoms, 4×4×4 k-mesh, with a search for the band edges over many further k-points): 32 s on 16 vCPUs (Intel Xeon).", "r²SCAN+SOC single point with independent-particle optics (10 atoms, 5×5×5 k-mesh, 30×30×30 k-mesh for the optics, 72 empty bands): 80 min on 16 vCPUs (Intel Xeon).", "r²SCAN single point with independent-particle optics (10 atoms, 5×5×5 k-mesh, 30×30×30 k-mesh for the optics, 36 empty bands): 94 s on 16 vCPUs (AMD EPYC).", "r²SCAN single point with independent-particle optics (10 atoms, 5×5×5 k-mesh, 36 empty bands, k·p interpolation between the k-points): 83 s on 4 vCPUs (Intel Xeon).", "Together these used 22 vCPU-hours."]}}